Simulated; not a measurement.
{"formula": "VO2", "space_group": "P2_1/c", "property": "thermal expansion", "method": {"name": "the quasi-harmonic approximation to first order (Grüneisen's relation), by finite displacements in r²SCAN+U", "program": "The DFT code for the forces and stresses, with our own scripts for the phonons and their sums", "known_error": "In our test of r²SCAN on 31 insulators without moments, mostly simple and all bonded in three dimensions, which left out unsettled results, the mean coefficient near 300 K was typically 9% from the measured one, and nine in ten were within 20%."}, "notes": ["Wavevectors q are in the reciprocal axes of the conventional cell.", "The remaining notes are on the crystal's structure and ground state.", "A real form can lie above another if it is made at high pressure or temperature. DFT can also misrank two forms, as r²SCAN puts rutile above anatase, and hcp Co above bcc.", "r²SCAN+U can choose the wrong magnetic order, or give one to a crystal that really has none.", "A U can give moments to a compound with one d electron that really has none, as it does the metal SrVO₃, and VO₂, whose ions really pair."], "caution": "The crystal's structure or ground state is in some doubt; see the notes after the results.", "values": {"mean_linear_expansion_at_300_K_1e-6_per_K": null}, "structure": {"cell": {"a": 5.362, "b": 4.457, "c": 5.35, "beta": 111.94}, "sites": [["V", "4e", 0.2482, 0.01, 0.2364], ["O", "4e", 0.1021, 0.7019, 0.4053], ["O", "4e", 0.4017, 0.2005, 0.6085]], "relaxed_in": "r²SCAN+U (U = 1 eV on V)", "starting_structure": "a measured one from the Crystallography Open Database"}, "measured": ["The measured bulk modulus is 194 GPa, at room temperature, by x-ray diffraction under pressure, on a single crystal (Bouvier et al., arXiv:2309.12020, 2023)."], "ground_state": {"method": "r²SCAN+U", "program": "dft", "energy_above_hull_meV_per_atom": 9, "magnetic_order": "ferromagnetic", "kind_of_order_is_decided_in_this_method": false}, "notes_on_the_results": {"notes": ["The expansion isn't settled, since its modes vary too much over the zone: a set of wavevectors and a finer one give mean linear coefficients of 0.3 and −1.1 × 10⁻⁶/K, and differ by up to 3.3 in one direction. The numbers that follow may be far off, and aren't counted as results. The phonons are frozen waves at one special wavevector, in a supercell of 48 atoms, with the crystal pulled and pushed by up to 0.8%. As a check, a set that samples the zone more coarsely (2 special wavevectors, in supercells of up to 24 atoms) gives a mean coefficient of 0.3 × 10⁻⁶/K and a mean Grüneisen parameter of 0.06. In one direction the two sets' coefficients differ by up to 3.3 × 10⁻⁶/K. Both sets were chosen by the learned potential PET-OMat, which gives 6.4 × 10⁻⁶/K for the mean coefficient, on a structure that the potential relaxed and DFT didn't.", "At 300 K the mean linear coefficient is −1.1 × 10⁻⁶/K: −0.5 along a, −7.4 along b and 6.8 along c. The mean coefficient is −1.4 at 200 K, −0.9 at 400 K, −0.8 at 500 K, −0.7 at 700 K, −0.7 at 1000 K and −0.6 at 1300 K, and averages −0.8 from 300 to 1000 K. The modes and the stiffness are kept as at 0 K, so above 300 K a real crystal's coefficient usually rises further than these do. At 100 K these wavevectors give −1.6, which may be far off, since they stand poorly for the lowest modes.", "At 300 K the coefficient is the mean Grüneisen parameter, −0.21, times the heat capacity, 3.13 J/(K cm³), over three times the bulk modulus, 207.1 GPa by Reuss's bound, all at the volume that zero-point motion gives at 0 K. The first two multiply to the thermal pressure coefficient, by which the pressure rises at fixed volume: −0.66 MPa/K. The full quasi-harmonic approximation, which lets the crystal soften as it swells and here, as a simplification, takes each frequency as a straight line in the strain, gives −1.1 × 10⁻⁶/K, and in insulators tends to overshoot.", "The lowest third of the modes, at 188 cm⁻¹ on average and with 55% of their kinetic energy on V, have a Grüneisen parameter of −1.46, and add −3.1 × 10⁻⁶/K to the mean coefficient. For the middle third (367 cm⁻¹, 66% on O) those are 1.05 and 1.8, and for the highest (589 cm⁻¹, 88% on O) 0.14 and 0.2. In the coarser set of wavevectors the parameters differ from these by up to 0.83, and the frequencies by up to 10%.", "Modes with a negative Grüneisen parameter, which stiffen as the crystal swells, take 3.8 × 10⁻⁶/K from the mean coefficient, which is more than the rest adds. They lie at 198 cm⁻¹ on average, with 61% of their kinetic energy on V.", "In so low a symmetry the expansion's principal directions needn't be the cell's axes. The three principal coefficients are −7.4, −2.7 and 6.9 × 10⁻⁶/K at 300 K. The lowest lies at 90° to a, 0° to b and 90° to c, and the highest at 62° to a, 90° to b and 6° to c. At that rate β changes by +0.29° for each 1000 K.", "Zero-point motion changes the static crystal's volume by +0.10%, and warming to 300 K by a further −0.10%, which makes 9.88 Å³ per atom. That takes the bulk modulus from the static crystal's 209.5 GPa to 207.2. The heat capacity at 300 K is 18.7 J/(K·mol of atoms) at constant volume, and 18.7 at constant pressure.", "The calculated modes' frequencies follow, in cm⁻¹ at the volume of 0 K, with each one's Grüneisen parameter under an even pressure in brackets. At q = (1/4, 1/4, 0): 78 (−5.42), 110 (2.30), 132 (−3.16), 157 (−1.31), 186 (−1.44), 195 (−0.47), 200 (−0.56), 207 (−0.04), 222 (−1.18), 230 (−2.45), 258 (−1.78), 278 (−2.00), 298 (1.67), 302 (−0.12), 311 (0.29), 321 (1.21), 340 (2.42), 355 (2.28), 388 (1.50), 399 (0.96), 404 (0.95), 412 (0.55), 435 (0.29), 444 (0.47), 467 (1.54), 473 (0.07), 485 (0.55), 493 (0.41), 523 (−0.50), 528 (−0.41), 550 (−0.47), 581 (−1.43), 699 (0.12), 703 (1.08), 756 (0.37), 808 (0.47).", "In DFT the crystal has no imaginary mode at the wavevectors that were calculated for these numbers, near the volume that zero-point motion gives it. It is stable throughout the zone in the learned potential PET-OMat, on a structure that the potential relaxed and DFT didn't. Left out are defects, melting and other changes of phase, and any anharmonicity beyond the modes' shift with strain. The spins are held in their order of 0 K at every temperature, so the change of volume as that order is lost, as in Invar, is left out too, as is their heat capacity. Heat's excitation of an ion's low-lying d or f levels isn't calculated, so where such levels are unequally filled the axes can be far off.", "A separate calculation of its harmonic spectrum, by frozen waves, found no imaginary mode at its own wavevectors.", "The remaining notes are on the crystal's structure and ground state.", "The crystal lies 9 meV per atom above another structure of this formula, one from our own calculations in space group P2_1/c too but with its atoms arranged differently.", "The magnetic order is undecided, since the lowest states are too close to rank with confidence.", "The gap depends on the order: in r²SCAN+U and on the same k-points, another state, with opposed spins and no net moment, has a gap that is 0.41 eV wider."]}, "run_times": {"this_property": ["The learned potential PET-OMat, relaxation, and quasi-harmonic phonons in supercells (12-atom unit cell): 2.3 min on 4 vCPUs (AMD EPYC).", "r²SCAN+U single point, 338 runs (spin-polarised): from 10 s (12 atoms, 420 k-points) to 5.3 min (48 atoms, 128 k-points) on 16 vCPUs (AMD EPYC), summing to 14 h.", "Together these used 217 vCPU-hours."]}}